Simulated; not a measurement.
{"formula": "Cs2SnSe3", "space_group": "C2/m", "property": "lattice thermal conductivity", "of": {"temperature_K": 300}, "method": {"name": "the phonons' Boltzmann equation with three-phonon, four-phonon and isotope scattering, and wave-like tunnelling between branches, on forces from r²SCAN+rVV10", "program": "The DFT code, phono3py 4.13 and FourPhonon 1.3, with our own scripts for the force constants", "known_error": "In our test of r²SCAN near 300 K on 7 crystals with such strongly damped phonons, it was typically a factor of 1.4 from the measured value, and mostly too low."}, "notes": ["The conductivity is a mean over directions, for the perfect lattice as it is at 0 K, whether or not that survives to this temperature.", "The force constants were fitted to the forces in 118 randomly displaced supercells, with Born charges found by perturbation theory with r²SCAN.", "The strongest bonds set the cubic forces' share, which says little of a loosely held atom.", "The carriers' medians are weighted by the heat that each mode carries, and that of the free path needn't be the product of the other two. These medians follow whichever modes still carry the heat, so more scattering can raise them.", "The carriers' speed along a direction is only its part that way, and the figures that name no direction are of the mean.", "Branches are counted from the lowest at each wavevector.", "The phonons' mesh has 770 wavevectors, and a listed mode's share of the heat is that of all its equivalent wavevectors together. The modes nearest Γ also stand for the longer waves that the mesh misses, so their shares, and those of the lowest frequencies, depend on the mesh. The four-phonon rates are sampled at random, so the lifetime and share of a mode that is scattered mostly that way can be far off.", "Tunnelling between branches is in the conductivity, and is left out of the shares of the heat and of the medians.", "An element's sites are numbered in the order in which the structure lists them.", "Wavevectors q are in the reciprocal axes of the conventional cell.", "The values leave out spin–orbit coupling.", "The remaining notes are on the crystal's structure and ground state.", "The gap in r²SCAN+rVV10 is typically 20 to 30% too narrow, by our tests."], "caution": "Some of these results are doubtful; see the notes after them.", "values": {"conductivity_W_per_m_K": 0.36, "conductivity_by_axis_W_per_m_K": {"a": 0.26, "b": 0.47, "c": 0.26}, "principal_conductivities_W_per_m_K": [0.23, 0.38, 0.47], "isotopically_pure_conductivity_W_per_m_K": 0.36, "conductivity_in_100_nm_grains_W_per_m_K": 0.34, "conductivity_by_axis_within_one_100_nm_grain_W_per_m_K": {"a": 0.25, "b": 0.44, "c": 0.24}, "frequency_below_which_heat_is_carried_in_100_nm_grains_cm-1": {"50%": 24, "90%": 66}, "percent_of_heat_by_the_lowest_three_branches_in_100_nm_grains": 52, "lattice_thermal_diffusivity_mm2_per_s": 0.35, "isochoric_heat_capacity_MJ_per_m3_K": 1.02, "heat_carriers": {"median_free_path_nm": 3.4, "median_speed_km_per_s": 1.3, "median_lifetime_ps": 2.5, "percent_of_heat_capacity_that_carries_half_the_heat": 2.4}, "heat_carriers_along_the_best_direction": {"median_speed_km_per_s": 1.2, "median_lifetime_ps": 2.3, "percent_of_heat_capacity_that_carries_half_the_heat": 1.6}, "heat_carriers_along_the_worst_direction": {"median_speed_km_per_s": 0.75, "median_lifetime_ps": 2.8, "percent_of_heat_capacity_that_carries_half_the_heat": 0.85}, "frequency_below_which_heat_is_carried_cm-1": {"50%": 23, "90%": 63}, "percent_of_heat_by_frequency_cm-1": {"0 to 25": 55, "25 to 50": 29, "50 to 75": 9, "75 to 100": 1, "100 to 125": 1, "125 to 150": 0, "150 to 175": 0, "175 to 200": 1, "200 to 225": 1, "over 225": 5}, "percent_of_heat_by_branch": {"1": 19, "2": 23, "3": 13, "4": 8, "5": 3, "6": 4, "7 to 36": 29}, "modes_that_carry_the_most_heat": [{"branch": 3, "at": "q = (0, 1/11, 0)", "equivalent_wavevectors": 2, "frequency_cm-1": 11, "speed_km_per_s": 2.8, "lifetime_ps": 19, "percent_of_heat": 2.0}, {"branch": 2, "at": "q = (1/5, 0, 0)", "equivalent_wavevectors": 2, "frequency_cm-1": 6, "speed_km_per_s": 1.7, "lifetime_ps": 32, "percent_of_heat": 1.7}, {"branch": 3, "at": "q = (1/5, 1/11, −1/7)", "equivalent_wavevectors": 4, "frequency_cm-1": 13, "speed_km_per_s": 2.1, "lifetime_ps": 12, "percent_of_heat": 1.6}, {"branch": 2, "at": "q = (2/5, 1/11, −1/7)", "equivalent_wavevectors": 4, "frequency_cm-1": 13, "speed_km_per_s": 2.3, "lifetime_ps": 11, "percent_of_heat": 1.4}, {"branch": 2, "at": "q = (1/5, 1/11, 0)", "equivalent_wavevectors": 4, "frequency_cm-1": 12, "speed_km_per_s": 2.2, "lifetime_ps": 9.7, "percent_of_heat": 1.4}, {"branch": 4, "at": "q = (0, 0, 1/7)", "equivalent_wavevectors": 2, "frequency_cm-1": 16, "speed_km_per_s": 2.8, "lifetime_ps": 9.6, "percent_of_heat": 1.4}, {"branch": 1, "at": "q = (1/5, 1/11, 0)", "equivalent_wavevectors": 4, "frequency_cm-1": 7, "speed_km_per_s": 1.6, "lifetime_ps": 17, "percent_of_heat": 1.2}, {"branch": 2, "at": "q = (0, 0, 1/7)", "equivalent_wavevectors": 2, "frequency_cm-1": 7, "speed_km_per_s": 1.7, "lifetime_ps": 20, "percent_of_heat": 1.1}], "heat_capacity_weighted_anharmonic_linewidth_percent_of_frequency": 6.6, "that_linewidth_without_four_phonon_scattering_percent": 4.3, "cubic_forces_at_classical_thermal_displacements_percent_of_harmonic": 23, "four_phonon_percent_of_heat_carrying_phonons_scattering": 31, "tunnelling_percent_of_conductivity": 30}, "structure": {"cell": {"a": 14.515, "b": 7.469, "c": 10.479, "beta": 123.91}, "sites": [["Cs", "4i", 0.0863, 0, 0.3662], ["Cs", "4i", 0.3054, 0, 0.1792], ["Sn", "4i", 0.3794, 0, 0.8106], ["Se", "4g", 0, 0.2424, 0], ["Se", "4i", 0.1948, 0, 0.7707], ["Se", "4i", 0.3901, 0, 0.5834]], "relaxed_in": "r²SCAN+rVV10", "starting_structure": "a measured one from the Crystallography Open Database"}, "ground_state": {"method": "r²SCAN+rVV10", "program": "dft", "energy_above_hull_meV_per_atom": 0, "magnetic_order": "none"}, "notes_on_the_results": {"notes": ["The direction of the lowest principal value lies 27° from c.", "The conductivity would be 41% higher without four-phonon scattering, and 2% lower in the relaxation-time approximation.", "Our own correction for the longest sound waves, which phono3py's mesh samples poorly, gives 6% of the conductivity.", "The grains' walls are taken to scatter every phonon. The conductivity in grains includes 0.11 W/(m K) of tunnelling, which was calculated again with the walls' scattering added to the modes' widths. The values by axis within one grain include tunnelling.", "Tunnelling isn't calculated again for the mean values without four-phonon scattering and with one isotope of each element, but is held at 0.11 W/(m K).", "By the fitted force constants, the lowest optical mode at Γ is 15 cm⁻¹, with 60% of its kinetic energy on Se (37% on Se2 and 23% on Se1) and 36% on Cs (36% on Cs2); and the lowest mode of the waves that double the cell, at q = (0, 0, 1/2), is 11 cm⁻¹, moving the atoms mostly along b, with 55% of its kinetic energy on Se (34% on Se2 and 20% on Se1) and 38% on Cs (32% on Cs2). Under 40 cm⁻¹ the fit can be off by tens of cm⁻¹, and can hide a weak instability. A mode can be low because its atoms are heavy, so these shares needn't show which atom is held most loosely.", "At 300 K its phonons are strongly damped. Heat then also shifts their frequencies, which is left out, and can change the value by a third or more.", "A separate calculation of its harmonic spectrum, by frozen waves, found no imaginary mode at its own wavevectors."]}, "run_times": {"this_property": ["Drawing of randomly displaced supercells: 2 s on 4 vCPUs (Intel Xeon).", "r²SCAN+rVV10 single point, 76 runs: from 14 s (36 atoms, 4 k-points) to 4.5 min (60 atoms, 4 k-points) on 4 vCPUs, summing to 75 min.", "r²SCAN+rVV10 single point, 38 runs: from 6 s (36 atoms, 4 k-points) to 86 s (60 atoms, 2×2×2 k-mesh) on 16 vCPUs, summing to 11 min.", "r²SCAN+rVV10 single point, 8 runs: from 3 s (48 atoms, 2×2×2 k-mesh) to 4 s (60 atoms, 6 k-points) on one H100 GPU, summing to 27 s.", "r²SCAN DFPT permittivity and Born charges with their ground state (12 atoms, 36 k-points, further k-points of its own for the field's response): 4.4 min on 4 vCPUs (Intel Xeon 6975P-C).", "phono3py and FourPhonon, phonon Boltzmann transport with three-phonon scattering and randomly sampled four-phonon processes, after a fit of force constants to given forces (12 atoms, 770 three-phonon q-points): 7.8 min on 16 vCPUs (AMD EPYC).", "Together these used 10 vCPU-hours and 27 s of an H100."]}}